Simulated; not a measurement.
{"formula": "Ni3AgN", "space_group": "Pm-3m", "property": "magnetic ground state among collinear orders", "method": {"name": "r²SCAN", "program": "dft", "known_error": "On metals of V to Ni other than oxides and halides in our tests, it told rightly whether a magnet has a net moment or is an antiferromagnet in 82 of 96, made strong magnets' net moments 14% too large on average, and gave moments to 13 of 22 that have no magnetic order. Its competing phases and elements may have used any of our builds. Put on one zero, their energies agreed within 0.13 meV per atom in nine of ten, but about one magnetic run in fifty ended in another state."}, "notes": ["The moments are spins alone, and a site's is that within a sphere whose radius is about 0.4 of its atom's shortest bond.", "Moments that are too large can reverse the polarisation's sign, as they do in iron.", "In our tests r²SCAN made most magnetic metals' net moments too large, a few by over half. A weak moment can be several times too large, and even a large one may not be real."], "caution": "Some of these results are doubtful; see the notes after them.", "structure": {"cell": {"a": 3.792}, "sites": [["Ni", "3c", 0, 0.5, 0.5], ["Ag", "1a", 0, 0, 0], ["N", "1b", 0.5, 0.5, 0.5]], "relaxed_in": "r²SCAN", "starting_structure": "a calculated one, made by putting other elements into a structure from the Materials Project or the Crystallography Open Database and relaxing it with the learned potential PET-OMat"}, "values": {"magnetic_order": "ferromagnetic", "kind_of_order_is_decided_in_this_method": true, "net_moment_μB_per_formula_unit": 1.24, "magnetisation_T": 0.26, "site_moments_μB": {"Ni": 0.37, "N": 0.12}, "spin_polarisation_at_fermi_level_percent": -54, "list_of_orders": [{"order": "parallel spins", "energy_meV_per_magnetic_atom": 0}, {"order": "no moments", "energy_meV_per_magnetic_atom": 12.4}]}, "ground_state": {"method": "r²SCAN", "program": "dft", "energy_above_hull_meV_per_atom": 9}, "notes_on_the_results": {"notes": ["By their coarse meshes of k-points, the list's energies can be several meV off.", "The polarisation is averaged over about 0.1 eV, and is negative since it favours the minority spin.", "The pairs that N bridges at over 140° are Ni–N–Ni at 3.79 Å (180°). DFT often gives a metal weak moments that the real one lacks, so this one's may not be real.", "This is the lowest state found from eight collinear starts. The list's distances and energies, per Ni, are from rougher runs with fewer k-points, on the structure relaxed from parallel spins. With the full k-points, and relaxed only where that promised a gain, the best other state lies 12.8 meV per Ni higher."]}}